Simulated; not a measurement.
{"formula": "Mn2VGa", "space_group": "Fm-3m", "property": "relaxed structure and ground state", "method": {"name": "vdW-DF2", "program": "VASP 6.6.1", "in_general": "The crystal is relaxed with density functional theory in VASP, a plane-wave PAW code, using vdW-DF2, a nonlocal van der Waals functional, with spin. DFT starts from a learned potential's guess (PET-MAD or PET-OMat) where that lies near the starting structure, and from the starting structure too where the guess goes far. A few collinear magnetic orders are tried wherever a moment survives, and the relaxation keeps the starting symmetry unless such an order lowers it. All this is at 0 K, for perfectly ordered crystals, without zero-point energy, spin–orbit coupling or a Hubbard U. VASP gives the energies, forces and stresses, and our own optimiser moves the atoms and the cell, with the stress corrected for the finite cutoff.", "caveats": ["This functional's exchange is a GGA's, which makes a magnetic insulator's gap far too narrow, or closes it. In our test rev-vdW-DF2 gave NiCl₂ 1.0 eV, where HSE06 gave 4.2."]}, "notes": ["This functional's exchange is a GGA's, which makes a magnetic insulator's gap far too narrow, or closes it. In our test rev-vdW-DF2 gave NiCl₂ 1.0 eV, where HSE06 gave 4.2."], "values": {"volume_Å3_per_atom": 13.02, "density_g_per_cm3": 7.35, "formation_energy_eV_per_atom": -0.115, "band_gap_eV": 0.0, "magnetic_order": "ferrimagnetic", "net_spin_moment_μB_per_formula_unit": 1.97, "largest_atomic_spin_moment_μB": 1.42}, "structure": {"cell": {"a": 5.928}, "sites": [["Mn", "8c", 0.25, 0.25, 0.25], ["V", "4a", 0, 0, 0], ["Ga", "4b", 0.5, 0.5, 0.5]], "relaxed_in": "vdW-DF2", "starting_structure": "a calculated one from the Materials Project", "before_relaxation": {"space_group": "Fm-3m", "cell": {"a": 6.058}, "sites": [["Mn", "8c", 0.25, 0.25, 0.25], ["V", "4a", 0, 0, 0], ["Ga", "4b", 0.5, 0.5, 0.5]]}}, "notes_on_the_results": {"notes": ["Relaxed Mn₂VGa: space group Fm-3m, 4 atoms in the primitive cell, 13.02 Å³ per atom, 7.35 g/cm³", "Neighbours: Mn has 4 V at 2.57 Å, 4 Ga at 2.57 Å and 6 Mn at 2.96 Å. V has 8 Mn at 2.57 Å and 6 Ga at 2.96 Å. Ga has 8 Mn at 2.57 Å and 6 V at 2.96 Å.", "Formation energy: −0.115 eV per atom, from antiferromagnetic γ-Mn (space group I4/mmm, not its usual form), bcc V (space group Im-3m) and α-Ga (space group Cmce).", "Magnetism: ferrimagnetic, with a net moment of 1.97 μB per formula unit (μ₀M = 0.441 T). Spins are opposed in all of the Mn–V pairs at 2.57 Å and in none of the Mn–Mn pairs at 2.96 Å. The moments within atomic spheres, whose radii are about 0.4 of each atom's shortest bond and so grow with it, are Mn 1.42, V −0.80 μB.", "This is the lowest state found from 14 collinear starts. On the structure relaxed from parallel spins, rougher runs with fewer k-points give the states these energies in meV per Mn or V atom, by the share of pairs that are opposed: this order (all of Mn–V at 2.57 Å and none of Mn–Mn at 2.96 Å), 0; 3/4 of Mn–V at 2.57 Å and half of Mn–Mn at 2.96 Å (0.3 μB on V), +52; 2/3 of Mn–Mn at 2.96 Å (no moment on V), +61. Some spins of a parallel start turned over by themselves, so there is no relaxed parallel state to compare with. The list leaves out further states, from +77 up.", "Band gap (vdW-DF2): none, so it is a metal. The density of states at the Fermi level, averaged over about 0.1 eV, is 0.88 per eV per atom. Its spin polarisation is 94%, in favour of the minority spin. It isn't a half-metal: the majority spin has a gap of 0.12 eV, but the Fermi level lies 0.20 eV below it."]}, "run_times": {"this_calculation": ["VASP, vdW-DF2 single point, 18 runs: from 24 s (4 atoms, 5×5×5 k-mesh, spin-polarised, light settings) to 3.9 min (4 atoms, 7×7×7 k-mesh, spin-polarised, light settings) on 16 vCPUs, summing to 26 min.", "The learned potential PET-OMat, finite-difference Hessian to precondition DFT's relaxation, 3 runs: from 8 s (4 atoms) to 11 s (8 atoms) on 4 vCPUs (Intel Xeon), summing to 28 s.", "VASP, vdW-DF2 relaxation, 3 runs (spin-polarised): from 94 s (4 atoms, 7×7×7 k-mesh, 3 steps) to 6.8 min (8 atoms, 245 k-points, 4 steps) on 16 vCPUs, summing to 11 min.", "VASP, vdW-DF2 single point with band energies (4 atoms, 13×13×13 k-mesh, bands at 91 k-points, spin-polarised): 2.0 min on 16 vCPUs (Intel Xeon).", "Together these used 10 vCPU-hours."]}}